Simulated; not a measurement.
{"formula": "UCo2", "space_group": "Fd-3m", "property": "surface energy and work function", "of": {"face": "(1 1 1)", "terminations": ["half a plane of U, with Co at 0.50 Å beneath it as cut", "half a plane of U, with 3 Co at 1.49 Å beneath it as cut"]}, "method": {"name": "r²SCAN on a slab", "program": "dft"}, "notes": ["The cut leaves half of one plane on each side, and a face that ends in a whole plane can have very different values.", "The cut breaks 43.9 U–Co (2.85 Å), 14.6 Co–Co (2.43 Å) and 9.7 U–U (2.98 Å) bonds per nm², for the two new faces together.", "The slab's two sides differ, so its energy and stress are their means, and any pair of numbers is in the order of the terminations.", "The slab is bare and stoichiometric. A learned potential (PET-OMat) chose its cut and starting positions, from which r²SCAN relaxed it, with its middle held.", "The values leave out spin–orbit coupling.", "The remaining notes are on the crystal's structure and ground state.", "r²SCAN puts the magnetic metals Cr, Fe and Co too low in energy beside many of their compounds, so one that has been made can seem unstable, most of all where that element is among its competing phases.", "A partly filled 5f shell has several states in r²SCAN, and a calculation can end in one that is up to 0.1 eV per atom above the lowest, with another gap and another ranking of the magnetic orders. In our tests, r²SCAN's volumes for metals with moments on uranium ran from 4% too small to 7% too large.", "DFT can miss strong correlation in the 5f bands of uranium, so the real states at the Fermi level may be quite different.", "r²SCAN can give a metal moments that are too large, or that the real one lacks, and can choose the wrong order."], "caution": "Some of these results are doubtful; see the notes after them.", "structure": {"origin_choice": 2, "cell": {"a": 6.883}, "sites": [["U", "8a", 0.125, 0.125, 0.125], ["Co", "16d", 0.5, 0.5, 0.5]], "relaxed_in": "r²SCAN", "starting_structure": "a measured one from the Crystallography Open Database", "slab": {"atoms": 36, "thickness_A": 11.9, "surface_cell": {"a": 4.87, "b": 8.43, "gamma": 90.0}}}, "values": {"mean_surface_energy_J_per_m2": null, "work_function_eV": null}, "ground_state": {"method": "r²SCAN", "program": "dft", "energy_above_hull_meV_per_atom": 10, "magnetic_order": "ferrimagnetic"}, "notes_on_the_results": {"notes": ["Those differ slightly, which adds to the error of any difference between the runs, and can by itself fail a check.", "The slab, or the cell that it's set against, may not have kept the crystal's state of spins and orbitals. So its figures are unreliable, and none is given as a value.", "The remaining notes are on the crystal's structure and ground state.", "Learned potentials relaxed some other structures of this formula and put them higher, and DFT didn't calculate them, so one may still be lower.", "The ground state's moments on uranium are the spins alone, without the orbital moments that spin–orbit coupling brings. The real moments on uranium, and their order, may be quite different, and in many such metals they vanish."], "on_the_method": {"known_error": "None applies, since it gives no value."}}, "run_times": {"this_property": ["The learned potential PET-OMat, first guess at the structure, which DFT may not use (6 atoms): 11 s on 4 vCPUs (Intel Xeon).", "The learned potential PET-OMat, screening and relaxations of candidate slabs, 3 runs (at most 96 atoms): from 62 s (1 face) to 4.3 min (7 faces) on 16 vCPUs (AMD EPYC), summing to 6.8 min.", "r²SCAN relaxation in a fixed cell (18 atoms, 64 k-points, spin-polarised, cell with vacuum, 6 steps): 10 min on 4 vCPUs (AMD EPYC 9R45).", "r²SCAN relaxation in a fixed cell, 3 runs (spin-polarised, cell with vacuum): from 45 min (36 atoms, 36 k-points, 9 steps) to 7.9 h (60 atoms, 24 k-points, 15 steps) on 16 vCPUs, summing to 11 h.", "r²SCAN single point, 2 runs (spin-polarised): 7.2 min (6 atoms, 2,448 k-points) and 10 min (18 atoms, 144 k-points, cell with vacuum) on 4 vCPUs (AMD EPYC 9R45).", "r²SCAN single point, 2 runs (spin-polarised): 58 s (36 atoms, 64 k-points, cell with vacuum) and 59 s (12 atoms, 1,216 k-points) on one H100 GPU.", "r²SCAN single point (60 atoms, 48 k-points, spin-polarised, cell with vacuum): 91 min on 32 vCPUs (AMD EPYC).", "r²SCAN single point (12 atoms, 1,296 k-points, spin-polarised): 7.7 min on 16 vCPUs (AMD EPYC).", "r²SCAN single point, 3 runs (spin-polarised): from 4.0 min (30 atoms, 96 k-points, cell with vacuum) to 9.5 min (36 atoms, 84 k-points, cell with vacuum) on 16 vCPUs, summing to 18 min.", "r²SCAN single point (6 atoms, 2,592 k-points, spin-polarised): 2.6 min on 4 vCPUs (AMD EPYC).", "r²SCAN relaxation in a fixed cell (30 atoms, 48 k-points, spin-polarised, cell with vacuum, 8 steps): 4.7 min on 16 vCPUs (AMD EPYC).", "Together these used 236 vCPU-hours and 2.0 min of an H100.", "These runs were for 5 cuts of its faces together."]}}